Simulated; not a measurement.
{"fragment": "SiH3SiH2SiH2", "formula": "Si3H7", "covered_by": "CH2CHCH2*, 7 in the cell, or 6.3 a nm²", "face": "CoSi₂(111)", "about": "Part of a network of reactions for the thermal atomic layer deposition of CoSi2 on itself. The slab was cut from the crystal at rev-vdW-DF2's lattice (a = 5.349 Å), and is 10.7 Å thick, with its lowest 50% of atoms held and Si outermost. In rev-vdW-DF2 it had the lowest surface energy of 18 endings of 9 low-index faces that aren't polar, each in its smallest cell, at chemical potentials midway between those of the film's equilibria with its two neighbouring solids. In rev-vdW-DF2's tests of this slab with Cl, CO and an adatom, a finer k-mesh than the energies' moved an energy of adsorption by up to 0.02 eV (1.6%), a wider cell (where the site was the same) by 0.01 eV (1.2%), and more held layers by 0.09 eV (7.5%), where the percentages are of those energies' mean size.", "method": "Plane-wave PAW DFT in our DFT code. rev-vdW-DF2 made the structures and vibrations, from starts that learned potentials proposed, and r²SCAN+rVV10, optB88-vdW and RPBE are single points on those structures. optB88-vdW is close kin to rev-vdW-DF2, so their agreement shows little. RPBE has no dispersion, so it binds large fragments too weakly, to the slab and to each other. A star marks what is adsorbed. Energies are electronic, with no zero-point energy unless they say so. PET-MAD ran with D3 dispersion. The slab is Co36Si72, with its lowest 54 atoms held, in a cell of 1.12 nm² by 32.5 Å, with a dipole correction. Its k-mesh is 2×2 shifted for structures and 3×3 shifted for energies, which are extrapolated from a Gaussian smearing of 0.2 eV. Each energy had a search for lower electronic states. rev-vdW-DF2's also tested for a magnet, and the other methods have spin only where it found one. In a bond or a structure the slab's atoms are marked (s) and the layer's (l), and z is from the slab's highest atom under the layer alone. Atoms count as bonded within 1.22 times the sum of their covalent radii plus 0.1 Å, and hollows of different stacking aren't told apart. Wavenumbers are with the slab held still, so by the reduced mass the stretch of a bond to one of its atoms is too low, by up to about half where that atom is much the lighter. The layer is held still too, so the stretch of a heavy atom's bond to one of its light atoms can be several times too low. The layer's copies are spectators, and whatever the equation names is added to them. Every structure has that same count, which stay whole on the slab but are arranged anew, and its energy is taken against the layer alone, as its own search arranged it, which needn't be the lowest way. What is added can squeeze the spectators into the rest of a small cell, which can cost more than on a wide face at this coverage. Only a metal atom that is added, bare or in a complex, may bond to spectators, and not if one of its ligands is their like. Any other bond to one counts as another species, and so as another step. Whether such a layer would form, or last at a process's temperature, isn't tested here.", "the_layer_alone_in_rev-vdW-DF2": {"copies_by_their_bonds": {"C to 1 Si": 5, "C to 1 Co; C to 1 Si (×2)": 2}, "it_rebuilds_the_face": "It moves atoms of the slab by up to about 0.9 Å."}, "known_errors": ["Against 9 binding energies of H, O and small molecules on Ru, Rh and Ir, derived from measurements, the mean absolute error was 0.33 eV (29% of the mean size) in rev-vdW-DF2, 0.49 (43%) in r²SCAN+rVV10, 0.33 (29%) in optB88-vdW and 0.29 (25%) in RPBE. In rev-vdW-DF2, all of them were too strong. RPBE's error is mostly that of NH₃ and two alkanes, which it binds too weakly or not at all. In rev-vdW-DF2, 7 differences between them of over 0.2 eV (0.61 on average) were 25% off, and 100% had the right sign. So rev-vdW-DF2 missed our pass mark (0.2 eV and 25%, with differences under 50% off and 85% right in sign). Trends between faces are barely tested. No measured case had a halogen, a precursor or a large ligand, or was on Mo or a compound.", "That check is of clean faces. Among spectators only two values were checked, water's binding among O on Ru and CO's barrier to burning among O on Rh (with 0.44 of a layer, against the measured 0.5), and the mean absolute error was 0.18 eV (20% of the mean size) in rev-vdW-DF2, 0.33 (37%) in r²SCAN+rVV10, 0.18 (21%) in optB88-vdW and 0.27 (30%) in RPBE. These are too few for a pass.", "A lower arrangement may exist. A fragment that is no step's reactant has seldom had such a start.", "Of 161 random states and tops on covered faces, a search twice as long from another seed found one lower by over 0.1 eV for 29 (18%), by 1.12 eV at most, and only a higher one for 25. It found one for 1 of the 2 that had none.", "In 14 random cases with no spin in the narrower cells, VASP's r²SCAN+rVV10 gave the saddles' heights over their two ends within 0.008 eV of this program's on average (1.0% of their mean size), and 0.04 eV at worst."], "search": "The learned potential PET-MAD relaxed 121 starts, and then 64 changes to the lowest. One more had DFT's state on the clean face, held while the spectators settled. Some were set aside, as two spectators came within bonding distance (36 starts); a spectator rose out of contact with the slab (16 starts); it bonded to a spectator (13 starts); a spectator broke up (12 starts); one of the slab's atoms left its site (3 starts); it broke up (2 starts). Another learned potential relaxed the lowest again. DFT relaxed 5 of the proposed structures.", "reaction": "3 SiH4(g) → SiH3SiH2SiH2* + 2.5 H2(g)", "its_energy_eV": {"covered": {"rev-vdW-DF2": 0.9, "r²SCAN+rVV10": 0.94, "optB88-vdW": 0.77, "RPBE": 2.47, "range": "1.70 eV, 134% of their mean size (0.17 eV without RPBE)", "signs": "agree"}, "clean": {"rev-vdW-DF2": -1.04, "r²SCAN+rVV10": -1.11, "optB88-vdW": -0.97, "RPBE": -0.09}}, "rise_from_the_clean_face_eV": {"rev-vdW-DF2": 1.94, "r²SCAN+rVV10": 2.05, "optB88-vdW": 1.74, "RPBE": 2.56, "range": "0.82 eV, 40% of their mean size (0.31 eV without RPBE)", "signs": "agree"}, "in_rev-vdW-DF2": {"bonded": "Si to 1 Co and 1 Si; H to 1 Co", "bonded_on_the_clean_face": "Si to 1 Co and 2 Si", "bonds_to_the_slab_Å": {"Si1–Si(s)": [2.28], "Si1–Co(s)": [2.55], "H3–Co(s)": [1.61]}, "own_bonds_Å": {"Si1–H2": 1.48, "Si1–H3": 1.66, "Si1–Si4": 2.38, "Si4–H5": 1.5, "Si4–H6": 1.49, "Si4–Si7": 2.37, "Si7–H8": 1.5, "Si7–H9": 1.5, "Si7–H10": 1.49}, "bader_charge_e": -0.03, "bader_charges_e": {"Si1": 1.0, "Si4": 1.33, "Si7": 1.98}, "work_function_eV": {"the_layer_alone": 4.17, "with_it": 4.17}, "wavenumbers_cm-1": "66 100 110 130 149 204 223 298 397 439 450 503 532 654 658 667 740 773 851 903 924 936 1204 1497 2103 2138 2143 2159 2182 2239", "to_the_nearest_spectators_Å": ["Si1–H(l) 2.43", "H3–H(l) 2.56", "Si1–H(l) 2.62"], "structure_Å": "Si1 0.00 0.00 1.80; H2 0.62 1.34 1.87; H3 -1.50 0.39 1.22; Si4 -0.20 -0.87 4.00; H5 0.12 -2.33 3.99; H6 -1.60 -0.77 4.52; Si7 1.23 0.23 5.53; H8 1.94 -0.80 6.34; H9 0.42 1.05 6.49; H10 2.23 1.11 4.87; Co(s) -1.35 0.14 -0.36; Si(s) 0.76 -0.93 -0.14; H(l) -2.09 -1.14 2.24; H(l) -3.77 1.51 1.65; H(l) 0.53 -2.57 1.79"}, "doubts": ["Some of these results are doubtful; see the notes after them."], "notes_on_the_results": {"doubts": ["SiH3SiH2SiH2*, with the layer, moves an atom of the slab by about 0.88 Å, so it doesn't simply lie on the face as that was cut.", "In rev-vdW-DF2 1 of 5 starts of SiH3SiH2SiH2* didn't stay as they were. The lowest of those bonded to a spectator, or changed or pushed off one, 0.58 eV below the given state, which may be short-lived.", "SiH3SiH2SiH2* on the clean face has a pose 0.38 eV lower in rev-vdW-DF2 that counts as broken, though its Si–H distance is only 2.06 Å, so its energy depends on where a bond is taken to end.", "In rev-vdW-DF2 2 of 4 starts of SiH3SiH2SiH2* on the clean face didn't stay as they were. The lowest of those became SiH3SiHSiH2* + H*, 0.38 eV below the given state, which may be short-lived."]}, "run_times": ["a search for a fragment's layers with the learned potential PET-MAD (196 atoms): 9,457 s on 16 vCPUs (AMD EPYC).", "anneals by molecular dynamics, and relaxations with a learned potential, and not DFT (164 atoms): 122 s on one shared H100.", "relaxations with a learned potential, and not DFT, 2 runs (164 to 174 atoms): 2 s each on one shared H100.", "rev-vdW-DF2 relaxation of a slab in our DFT code, 10 runs (164 to 174 atoms): 166 to 2,151 s each on 16 vCPUs (AMD EPYC, Intel Xeon).", "rev-vdW-DF2 single point on a slab in our DFT code, with a search for lower electronic states, 4 runs (164 to 174 atoms): 71 to 1,351 s each on 16 vCPUs (AMD EPYC, Intel Xeon).", "a search for a fragment's poses with the learned potential PET-MAD (118 atoms): 792 s on 16 vCPUs (AMD EPYC).", "a search for a fragment's poses among spectators with the learned potential PET-MAD (174 atoms): 4,493 s on 16 vCPUs (Intel Xeon).", "a search for spectators' places around a held fragment with the learned potential PET-MAD (174 atoms): 771 s on 16 vCPUs (Intel Xeon).", "r²SCAN+rVV10 single point on a slab in our DFT code, with a search for lower electronic states, 2 runs (164 to 174 atoms): 314 to 331 s each on 16 vCPUs (AMD EPYC, Intel Xeon).", "optB88-vdW single point on a slab in our DFT code, with a search for lower electronic states, 2 runs (164 to 174 atoms): 101 to 139 s each on 16 vCPUs (AMD EPYC, Intel Xeon).", "RPBE single point on a slab in our DFT code, with a search for lower electronic states, 2 runs (164 to 174 atoms): 84 to 313 s each on 16 vCPUs (AMD EPYC, Intel Xeon).", "rev-vdW-DF2 force constants of an adsorbate by finite differences in our DFT code, 2 runs (174 atoms): 512 to 1,782 s each on 16 vCPUs (AMD EPYC, Intel Xeon)."]}